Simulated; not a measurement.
{"formula": "Fe2Ni3Ir2", "space_group": "C2/m", "property": "plasma frequency and Fermi velocity", "method": {"name": "r²SCAN", "program": "The DFT code and BoltzTraP2 26.3.1", "known_error": "In our tests on 28 metals, its plasma frequencies missed the measured ones by 13% in the median and were mostly too high, most of all in the magnets Fe and FeSn, at 1.7 and 2.6 times the measured."}, "notes": ["BoltzTraP2 interpolated the bands from 14306 irreducible k-points. The sums over the Fermi surface are at 300 K, without spin–orbit coupling. The plasma frequency is Drude's, unscreened. All electrons are taken to have one mean free path λ, which isn't calculated. Correlations that make electrons heavier are left out.", "These are the figures of the magnetic order that is given, and can change much with that order.", "The remaining notes are on the crystal's structure and ground state.", "r²SCAN puts the magnetic metals Cr, Fe and Co too low in energy beside many of their compounds, so one that has been made can seem unstable, most of all where that element is among its competing phases.", "r²SCAN can give a metal moments that are too large, or that the real one lacks, and can choose the wrong order."], "values": {"plasma_frequency_eV": 3.6, "rms_fermi_velocity_1e5_m_per_s": 2.64, "resistivity_times_mean_free_path_1e-16_ohm_m2": 11.9, "lowest_plasma_frequency_eV": 3.25, "highest_plasma_frequency_eV": 3.98, "resistivity_times_mean_free_path_along_best_axis_1e-16_ohm_m2": 9.86, "resistivity_times_mean_free_path_along_worst_axis_1e-16_ohm_m2": 14.0, "spin_polarisation_of_current_percent": 31}, "structure": {"cell": {"a": 8.29, "b": 3.606, "c": 5.762, "beta": 98.18}, "sites": [["Fe", "4i", 0.4266, 0, 0.2717], ["Ni", "2a", 0, 0, 0], ["Ni", "4i", 0.2888, 0, 0.8674], ["Ir", "4i", 0.1408, 0, 0.4224]], "relaxed_in": "r²SCAN", "starting_structure": "a calculated one from the Alexandria database"}, "ground_state": {"method": "r²SCAN", "program": "dft", "energy_above_hull_meV_per_atom": 81, "magnetic_order": "ferromagnetic"}, "notes_on_the_results": {"notes": ["The plasma frequency is 3.98 eV along b, 3.55 at 5° from the normal to the ab plane and 3.25 at 5° from a, with a root mean square of 3.60.", "The resistivity times λ is 9.86 × 10⁻¹⁶ Ω m² along b, 12.5 at 5° from [101] and 14.0 at 24° from c, with a harmonic mean of 11.9.", "The mean plasma frequency is 2.91 eV for the majority spin and 2.12 eV for the minority spin, which add in squares. In these sums the two spins have 0.29 and 0.57 states per eV and atom, with root-mean-square velocities of 3.66 and 1.92 × 10⁵ m/s. With one relaxation time, the current's spin polarisation is 31%, in favour of the majority spin."]}, "run_times": {"this_property": ["r²SCAN single point with band energies, 48 runs (7 atoms, 1,120 k-points, spin-polarised): from 19 s (bands at 239 k-points) to 36 s (bands at 347 k-points) on 16 vCPUs (AMD EPYC), summing to 21 min.", "BoltzTraP2, band interpolation and Boltzmann transport, 3 runs (7 atoms): from 6 s (14 bands, 239 irreducible k-points) to 18 s (14 bands, 1,796 irreducible k-points) on 4 vCPUs (Intel Xeon), summing to 31 s.", "BoltzTraP2, band interpolation and Boltzmann transport, 2 runs (7 atoms, 15 bands): 72 s (5,330 irreducible k-points) and 12 min (14,306 irreducible k-points) on 32 vCPUs (AMD EPYC).", "Together these used 13 vCPU-hours."]}}